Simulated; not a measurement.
{"property": "formation energy and charge levels of a defect in a 2D semiconductor or insulator", "host": "monolayer MoS₂ (2H)", "formula": "MoS2", "defect": "Sn on a site of Mo beside O on a site of S", "symbol": "Sn_Mo–O_S", "series": ["Atoms on a site of Mo, beside O on a site of S, in monolayer MoS₂, with what is put in changing", "Monolayers with Sn on the site of a cation beside O on the site of an anion, with the host changing"], "method": "Plane-wave PAW DFT in our DFT code, on a free-standing monolayer that repeats only in its plane, with no symmetry and no vibrations. r²SCAN+rVV10 made 67 rough relaxations in a cell of 48 sites at one k-point, from different sites, remade bonds, random moves and net spins, and from the lowest neutral shapes among 120 relaxations in a learned potential. The search had no starts from the learned potential PET-MAD. In 3,051 other cases its starts gave a neutral form over 0.1 eV (4% of a typical gap) below the other first starts' in 1.0%, and such a form of another defect in 2.4%. That test covered only neutral states. r²SCAN+rVV10 relaxed the lowest few at each charge in the main cell of 108 sites at Γ, and HSE06, which has no dispersion here, relaxed the lowest few of those, and each charge's shape at the next. r²SCAN+rVV10 also tried HSE06's lowest. rev-vdW-DF2 relaxed only r²SCAN+rVV10's lowest, or failing that HSE06's. Each of these three functionals has its own lattice, which is held. Forces were brought under 0.025 eV/Å. The charges from −2 to +2 were tried. The screened hybrid is a single point on HSE06's structure. It is r²SCAN with a share of exact exchange that follows the sheet's calculated screening, from 6% at short range to 100% at long range. Spin–orbit coupling is only in the values that name it, which are single points with any moment along the normal. Each listed charge's lowest state in the main cell was tested by our DFT code's search for lower electronic states. A charged cell is corrected to a lone defect by our own form of the dielectric-slab correction (after Komsa and others, Phys. Rev. X 4, 031044), with r²SCAN+rVV10's static polarisabilities and the far atoms' potentials. VASP 6.6.1 repeated r²SCAN+rVV10's structures as single points.", "lab_check_and_known_error": "This kind missed its lab check for levels, sites and ionisation energies, and passed it for the type of doping. The levels were measured by tunnelling in Mo and W dichalcogenides on substrates, while these sheets are free, and are themselves uncertain by 0.1 to 0.35 eV. With spin–orbit shifts added, HSE06's one-electron levels missed 21 measured depths by 0.30 eV on average (14% of the gap, against a mark of 10%), mostly by being shallower, and ordered 87% of clearly different pairs rightly. Its charge transition levels missed 12 by 0.29 eV (15%), the screened hybrid's by 0.27 (14%), and both ordered only 55% rightly. HSE06 had the measured type of doping in 24 of 26 cases, and the site, shape or spin in 10 of 14, some of them measured on thicker crystals, and two hosts' ionisation energies missed by 3% on average. Before doubtful measurements were set aside those were 25 of 29, 10 of 15 and, for three hosts, 6%. No formation energy was checked against a measurement. In r²SCAN+rVV10, and mostly in Mo and W dichalcogenides, a cell about twice as large moved formation energies and levels by 0.02 eV on average (under 1% of the mean energy or gap), though a shallow carrier's can move by 0.2. In that functional VASP repeated 49 formation energies to 0.02 eV on average (0.7% of their mean size), and 99 levels to under 0.01 eV (0.3% of the gap). In 59 cases from across this kind, a search with three times the starts found an HSE06 state that was over 0.1 eV lower (4% of a typical gap) at 10 of 195 charges, by up to 0.85 eV, though at none in a Mo or W dichalcogenide.", "definitions": "A defect counts as named while its guests stay near their sites and no other atom leaves its own by most of a bond. Other defects of the same atoms, such as swaps, weren't searched in full. Charge transition levels are thermodynamic, between the lowest shapes and spins found at each charge, and include the weakly screened energy of charging a sheet in vacuum. Of the band gaps, only the screened hybrid's and G₀W₀'s have that energy too, so a level just beyond another method's edge (a negative depth) can be inside a free sheet's gap. The screened hybrid's depths can be a few tenths of an eV too large, as its gap is mostly wider than G₀W₀'s and lacks spin–orbit coupling. A substrate or a dielectric would narrow the gap, and make donors and acceptors shallower. A carrier spreads over the cell if its mean weight on the outer half of the atoms is over 60% of that on all. A charge that is only such a carrier isn't counted, and a method that doesn't hold a charge has no value for its levels. A defect that is positive at mid-gap acts as a donor, and one that is negative as an acceptor, while a neutral one may still be a deep trap. There two charges are given where a level lies within 0.1 eV, and a neutral defect's spread carrier counts as given up. The screening length is 2π times the in-plane polarisability. One-electron levels are Kohn–Sham eigenvalues above that method's valence band, aligned by the far atoms with no charge correction. They're among the ten bands on either side of the last filled one, less those that spread over the cell. Without spin or spin–orbit coupling each holds two electrons. HSE06's solid reservoirs have r²SCAN+rVV10's cells, which are scaled to its own minimum unless they hold layers, chains or molecules. In a limit that is rich in one of the host's elements, the monolayer sets the other's, and no further compound is considered. A method in which the monolayer is unstable against its elements has no such limits. Heights count from the bent sheet, and nearest atoms are in Å from the defect's middle, with z along the normal. Moments are Hirshfeld's. A small v is a vacancy.", "notes": ["Sn_Mo–O_S(+1) is counted, in r²SCAN+rVV10 and the runs that start from it, with a net spin of 1 μB.", "Sn_Mo–O_S(+1) has another spin within 0.05 eV in HSE06, so its spin is undecided.", "Sn_Mo–O_S(0) is counted, in r²SCAN+rVV10 and the runs that start from it, with a net spin of 0 μB.", "Sn_Mo–O_S(0) has another spin within 0.05 eV in HSE06, so its spin is undecided.", "In HSE06 the level to the charge +2 lies well inside the valence band, and isn't listed.", "In HSE06 the charge -2 is stable over less than 0.15 eV, which is within the method's error."], "host_values": {"lattice_constants_Å": {"HSE06": [3.15], "r²SCAN+rVV10": [3.172], "rev-vdW-DF2": [3.17]}, "bonds_in_HSE06_Å": {"Mo–S": [2.39]}, "band_gap_eV": {"HSE06": 2.22, "screened hybrid": 2.75, "r²SCAN+rVV10": 1.77, "rev-vdW-DF2": 1.73, "r²SCAN+rVV10 with spin–orbit coupling": 1.73, "G₀W₀ from r²SCAN, on HSE06's structure": 2.49}, "valence_band_from_the_vacuum_eV": {"HSE06": -6.38, "screened hybrid": -6.66, "r²SCAN+rVV10": -6.16, "rev-vdW-DF2": -6.16, "r²SCAN+rVV10 with spin–orbit coupling": -6.12}, "static_screening_length_in_r²SCAN+rVV10_Å": 42.2, "formation_energy_eV_per_formula_unit": {"HSE06": -2.92, "r²SCAN+rVV10": -2.78, "rev-vdW-DF2": -2.68}}, "formation_energy_when_neutral_eV": {"caution": "Some of these results are doubtful; see the notes after them.", "from α-Sn, O₂ gas, bcc Mo and α-S": {"HSE06": 4.32, "r²SCAN+rVV10": 3.61, "rev-vdW-DF2": 3.7, "r²SCAN+rVV10 in VASP": 3.63}, "on the two limits": "They are lower bounds, since a guest's own compounds with the host's elements may form first, which can raise them by several eV.", "Mo-rich, with Sn from α-Sn and O from O₂ gas": {"HSE06": 2.86, "r²SCAN+rVV10": 2.22, "rev-vdW-DF2": 2.37}, "S-rich, with Sn from α-Sn and O from O₂ gas": {"HSE06": 1.4, "r²SCAN+rVV10": 0.83, "rev-vdW-DF2": 1.03}, "notes_on_the_results": {"caution": ["At the charge 0, r²SCAN+rVV10 has another shape or spin than HSE06, and rev-vdW-DF2 starts from that."]}}, "energy_to_part_it_into_its_two_neutral_defects_eV": {"HSE06": 0.35, "r²SCAN+rVV10": 0.31, "rev-vdW-DF2": 0.3}, "charge_with_the_Fermi_level_at_mid_gap": {"HSE06": "0", "screened hybrid": "0", "r²SCAN+rVV10": "0", "rev-vdW-DF2": "0 or -1"}, "charges_stable_within_the_gap": {"HSE06": [1, 0, -1, -2], "screened hybrid": [1, 0, -1, -2]}, "charge_transition_levels": [{"transition": "(+1/0)", "from_the_vacuum_eV": {"HSE06": -6.06, "screened hybrid": -6.05, "r²SCAN+rVV10": -6.06, "rev-vdW-DF2": -6.15, "r²SCAN+rVV10 with spin–orbit coupling": -6.06, "r²SCAN+rVV10 in VASP": -6.07}, "above_the_valence_band_eV": {"HSE06": 0.32, "screened hybrid": 0.61, "r²SCAN+rVV10": 0.1, "rev-vdW-DF2": 0.01, "r²SCAN+rVV10 with spin–orbit coupling": 0.07}, "below_the_conduction_band_eV": {"HSE06": 1.9, "screened hybrid": 2.15, "r²SCAN+rVV10": 1.67, "rev-vdW-DF2": 1.71, "r²SCAN+rVV10 with spin–orbit coupling": 1.66}, "notes_on_the_results": {"caution": ["At the charge +1, r²SCAN+rVV10 has another shape or spin than HSE06, and rev-vdW-DF2 starts from that. At the charge 0, r²SCAN+rVV10 has another shape or spin than HSE06, and rev-vdW-DF2 starts from that."]}}, {"transition": "(0/-1)", "caution": "Some of these results are doubtful; see the notes after them.", "from_the_vacuum_eV": {"HSE06": -5.15, "screened hybrid": -5.14, "r²SCAN+rVV10": -5.16, "rev-vdW-DF2": -5.24, "r²SCAN+rVV10 with spin–orbit coupling": -5.16, "r²SCAN+rVV10 in VASP": -5.17}, "above_the_valence_band_eV": {"HSE06": 1.23, "screened hybrid": 1.51, "r²SCAN+rVV10": 1.0, "rev-vdW-DF2": 0.92, "r²SCAN+rVV10 with spin–orbit coupling": 0.97}, "below_the_conduction_band_eV": {"HSE06": 0.99, "screened hybrid": 1.24, "r²SCAN+rVV10": 0.77, "rev-vdW-DF2": 0.81, "r²SCAN+rVV10 with spin–orbit coupling": 0.76}, "notes_on_the_results": {"caution": ["At the charge 0, r²SCAN+rVV10 has another shape or spin than HSE06, and rev-vdW-DF2 starts from that."]}}, {"transition": "(-1/-2)", "from_the_vacuum_eV": {"HSE06": -4.26, "screened hybrid": -4.26, "r²SCAN+rVV10": -4.29, "rev-vdW-DF2": -4.33, "r²SCAN+rVV10 with spin–orbit coupling": -4.28, "r²SCAN+rVV10 in VASP": -4.29}, "above_the_valence_band_eV": {"HSE06": 2.11, "screened hybrid": 2.4, "r²SCAN+rVV10": 1.88, "rev-vdW-DF2": 1.83, "r²SCAN+rVV10 with spin–orbit coupling": 1.84}, "below_the_conduction_band_eV": {"HSE06": 0.11, "screened hybrid": 0.35, "r²SCAN+rVV10": -0.11, "rev-vdW-DF2": -0.1, "r²SCAN+rVV10 with spin–orbit coupling": -0.11}}], "agreement_of_the_methods": "HSE06, r²SCAN+rVV10 and rev-vdW-DF2 agree on the sign of the formation energy from the elements, and span 0.71 eV, or 16% of the largest. HSE06, screened hybrid, r²SCAN+rVV10 and rev-vdW-DF2 agree on its charge at mid-gap, though a level lies close to there. From the vacuum, the 4 functionals' (+1/0) levels span 0.10 eV, or 5% of HSE06's gap. From the vacuum, the 4 functionals' (0/-1) levels span 0.10 eV, or 5% of HSE06's gap. From the vacuum, the 4 functionals' (-1/-2) levels span 0.07 eV, or 3% of HSE06's gap.", "states": [{"charge": 1, "method": "HSE06", "net_spin_μB": 3, "structure": "One Sn lies 0.06 Å along the normal and 0.07 Å sideways from a site of Mo, with 1 O at 2.14 Å, 5 S at 2.52 (×4) and 2.55 Å and 6 Mo at 3.15 (×2), 3.26 (×2) and 3.32 (×2) Å. One O lies 0.55 Å inwards and 0.12 Å sideways from a site of S, with 2 Mo at 2.05 Å and 1 Sn at 2.14 Å. The two sites are 2.38 Å apart. The Sn and the O are 2.14 Å apart.", "largest_moments_μB": ["Mo 0.44", "Mo 0.44", "Mo 0.40", "Mo 0.40", "Mo 0.38", "Mo 0.38", "Sn 0.12"], "Bader_charges_e": ["Sn +1.75", "O -1.14"], "one_electron_levels_in_the_gap_eV": {"HSE06": ["1.75: up, empty, 75% on Mo, 24% on S", "2.19: up, empty, 48% on Mo, 41% on S, 8% on Sn", "0.96: down, empty, 63% on Mo, 32% on S", "1.04: down, empty, 62% on Mo, 33% on S", "1.23: down, empty, 69% on Mo, 24% on S, 6% on Sn"], "r²SCAN+rVV10 with spin–orbit coupling": ["0.04: filled", "0.51 (×2): empty", "0.65: empty", "1.44: empty", "1.59: empty", "1.70: empty"]}, "charge_correction_eV": 0.73, "nearest_atoms": ["Sn 0.00 -0.93 -0.12", "O 0.00 0.93 0.93", "Mo 1.53 1.82 -0.12", "Mo -1.54 1.82 -0.12", "S 1.66 -1.92 1.50", "S -1.66 -1.92 1.50", "S -1.72 -2.00 -1.63", "S 1.72 -2.00 -1.63", "S 0.00 0.98 -1.80", "S 3.08 0.83 1.46", "S -3.08 0.83 1.47", "S 1.55 3.54 1.50", "S -1.55 3.54 1.50", "Mo 1.65 -3.81 -0.03", "Mo -1.65 -3.81 -0.03", "Mo 3.26 -1.01 -0.05", "Mo -3.26 -1.01 -0.05", "Mo 0.00 4.47 -0.06"], "next_states_found": [{"higher_by_eV": {"HSE06": 0.0}, "net_spin_μB": 1, "structure": "One Sn lies 0.07 Å along the normal and 0.07 Å sideways from a site of Mo, with 1 O at 2.14 Å, 5 S at 2.52 (×4) and 2.55 Å and 6 Mo at 3.15 (×2), 3.26 (×2) and 3.31 (×2) Å. One O lies 0.55 Å inwards and 0.12 Å sideways from a site of S, with 2 Mo at 2.05 Å and 1 Sn at 2.14 Å. The two sites are 2.39 Å apart. The Sn and the O are 2.14 Å apart. Its moments are opposed (a broken-symmetry state), so this isn't a true gap between multiplets."}]}, {"charge": 0, "method": "HSE06", "net_spin_μB": 2, "structure": "One Sn lies 0.07 Å along the normal and 0.05 Å sideways from a site of Mo, with 1 O at 2.17 Å, 5 S at 2.50 (×4) and 2.59 Å and 6 Mo at 3.17 (×2), 3.25 (×2) and 3.28 (×2) Å. One O lies 0.57 Å inwards and 0.14 Å sideways from a site of S, with 2 Mo at 2.04 Å and 1 Sn at 2.17 Å. The two sites are 2.39 Å apart. The Sn and the O are 2.17 Å apart.", "largest_moments_μB": ["Mo 0.47", "Mo 0.46", "Mo 0.35", "Mo 0.35", "Sn 0.08"], "Bader_charges_e": ["Sn +1.75", "O -1.14"], "one_electron_levels_in_the_gap_eV": {"HSE06": ["0.10 (×2): up, filled, 68% on Mo, 29% on S", "0.35: up, filled, 67% on Mo, 29% on S", "1.91: up, empty, 73% on Mo, 26% on S", "0.36: down, filled, 65% on Mo, 31% on S", "1.19: down, empty, 62% on Mo, 34% on S", "1.27: down, empty, 68% on Mo, 25% on S, 5% on Sn"], "r²SCAN+rVV10 with spin–orbit coupling": ["0.09 (×2): filled", "0.32 (×2): filled", "0.71 (×2): empty", "1.63 (×2): empty"]}, "nearest_atoms": ["Sn 0.00 -0.95 -0.13", "O 0.00 0.95 0.91", "Mo -1.53 1.83 -0.13", "Mo 1.53 1.83 -0.13", "S 1.64 -1.91 1.50", "S -1.64 -1.92 1.50", "S -1.71 -2.00 -1.63", "S 1.70 -2.00 -1.63", "S 0.00 1.02 -1.81", "S 3.07 0.83 1.46", "S -3.07 0.83 1.46", "S 1.55 3.55 1.49", "S -1.55 3.55 1.49", "Mo 1.60 -3.81 -0.02", "Mo -1.60 -3.81 -0.02", "Mo 3.25 -1.03 -0.05", "Mo -3.25 -1.03 -0.05", "Mo 0.00 4.49 -0.07"], "next_states_found": [{"higher_by_eV": {"HSE06": 0.0}, "net_spin_μB": 0, "structure": "One Sn lies 0.07 Å along the normal and 0.05 Å sideways from a site of Mo, with 1 O at 2.17 Å, 5 S at 2.50 (×4) and 2.59 Å and 6 Mo at 3.17 (×2), 3.25 (×2) and 3.28 (×2) Å. One O lies 0.57 Å inwards and 0.13 Å sideways from a site of S, with 2 Mo at 2.04 Å and 1 Sn at 2.17 Å. The two sites are 2.39 Å apart. The Sn and the O are 2.17 Å apart. Its moments are opposed (a broken-symmetry state), so this isn't a true gap between multiplets."}]}, {"charge": -1, "method": "HSE06", "net_spin_μB": 1, "structure": "One Sn lies 0.07 Å along the normal and 0.08 Å sideways from a site of Mo, with 1 O at 2.15 Å, 5 S at 2.48 (×2), 2.54 (×2) and 2.56 Å and 6 Mo at 3.12, 3.16, 3.20, 3.29 (×2) and 3.33 Å. One O lies 0.56 Å inwards and 0.13 Å sideways from a site of S, with 2 Mo at 2.02 and 2.07 Å and 1 Sn at 2.15 Å. The two sites are 2.39 Å apart. The Sn and the O are 2.15 Å apart.", "largest_moments_μB": ["Mo 0.43", "Mo 0.40"], "Bader_charges_e": ["Sn +1.78", "O -1.14"], "one_electron_levels_in_the_gap_eV": {"HSE06": ["0.23: up, filled, 66% on Mo, 30% on S", "0.42: up, filled, 64% on Mo, 32% on S", "0.60: up, filled, 67% on Mo, 28% on S", "2.10: up, empty, 73% on Mo, 25% on S", "0.46: down, filled, 64% on Mo, 32% on S", "0.57: down, filled, 66% on Mo, 30% on S", "1.38: down, empty, 66% on Mo, 28% on S"], "r²SCAN+rVV10 with spin–orbit coupling": ["0.21: filled", "0.40: filled", "0.44: filled", "0.55 (×2): filled", "0.86: empty"]}, "charge_correction_eV": 0.76, "nearest_atoms": ["Sn 0.02 -0.94 -0.14", "O -0.02 0.94 0.91", "Mo -1.52 1.82 -0.13", "Mo 1.56 1.78 -0.13", "S 1.61 -1.91 1.49", "S -1.66 -1.94 1.48", "S 1.67 -2.00 -1.65", "S -1.72 -2.02 -1.62", "S -0.01 0.99 -1.81", "S -3.07 0.81 1.45", "S -1.55 3.54 1.49", "S 1.55 3.53 1.48", "S 3.08 0.83 1.46", "Mo 3.22 -0.98 -0.07", "Mo 1.60 -3.81 -0.03", "Mo -1.63 -3.83 -0.02", "Mo -3.26 -1.05 -0.05", "Mo -0.01 4.48 -0.07"]}, {"charge": -2, "method": "HSE06", "net_spin_μB": 0, "structure": "One Sn lies 0.06 Å along the normal and 0.08 Å sideways from a site of Mo, with 1 O at 2.12 Å, 5 S at 2.50 (×4) and 2.53 Å and 6 Mo at 3.12 (×2), 3.25 (×2) and 3.32 (×2) Å. One O lies 0.56 Å inwards and 0.10 Å sideways from a site of S, with 2 Mo at 2.06 Å and 1 Sn at 2.12 Å. The two sites are 2.38 Å apart. The Sn and the O are 2.12 Å apart.", "Bader_charges_e": ["Sn +1.82", "O -1.15"], "one_electron_levels_in_the_gap_eV": {"HSE06": ["0.60: filled, 63% on Mo, 32% on S", "0.65: filled, 62% on Mo, 35% on S", "0.78: filled, 69% on Mo, 24% on S"], "r²SCAN+rVV10 with spin–orbit coupling": ["0.55 (×2): filled", "0.63 (×2): filled", "0.73 (×2): filled"]}, "charge_correction_eV": 3.05, "nearest_atoms": ["Sn 0.00 -0.92 -0.13", "O 0.00 0.92 0.92", "Mo 1.55 1.79 -0.13", "Mo -1.55 1.79 -0.13", "S 1.64 -1.91 1.48", "S -1.64 -1.92 1.48", "S -1.70 -2.00 -1.62", "S 1.70 -2.00 -1.62", "S 0.00 0.97 -1.81", "S 3.08 0.84 1.46", "S -3.08 0.84 1.46", "S 1.55 3.53 1.49", "S -1.55 3.53 1.49", "Mo -3.25 -0.99 -0.06", "Mo 1.63 -3.81 -0.02", "Mo -1.63 -3.81 -0.02", "Mo 3.25 -0.99 -0.06", "Mo 0.00 4.47 -0.06"]}], "lowest_neutral_shapes_of_the_search": [{"method": "r²SCAN+rVV10, roughly, in the small cell", "above_the_lowest_eV": 0.0, "net_spin_μB": 2, "structure": "One Sn lies 0.05 Å along the normal and 0.07 Å sideways from a site of Mo, with 1 O at 2.16 Å, 5 S at 2.52 (×4) and 2.59 Å and 6 Mo at 3.17 (×2), 3.24, 3.27 and 3.30 (×2) Å. One O lies 0.55 Å inwards and 0.13 Å sideways from a site of S, with 2 Mo at 2.05 and 2.07 Å and 1 Sn at 2.16 Å. The two sites are 2.40 Å apart. The Sn and the O are 2.17 Å apart."}, {"method": "r²SCAN+rVV10, roughly, in the small cell", "above_the_lowest_eV": 2.23, "net_spin_μB": 0, "structure": "One Sn lies 0.22 Å along the normal and 0.57 Å sideways from a site of Mo, with 1 O at 2.15 Å, 4 S at 2.39 (×2) and 2.48 (×2) Å and 4 Mo at 2.80 (×2) and 3.37 (×2) Å. From it, that site's other neighbours are 1 S at 2.94 Å. One O lies 1.27 Å inwards and 0.25 Å sideways from a site of S, with 1 S at 1.77 Å, 2 Mo at 2.15 Å and 1 Sn at 2.15 Å. The two sites are 2.40 Å apart. The Sn and the O are 2.14 Å apart."}, {"method": "r²SCAN+rVV10, roughly, in the small cell", "above_the_lowest_eV": 2.4, "net_spin_μB": 0, "structure": "One S lies 0.91 Å outwards and 1.20 Å sideways from a site of S, with 1 S at 2.09 Å and 1 Mo at 2.49 Å. From it, that site's other neighbours are 1 Mo at 3.85 Å. One Sn lies 0.14 Å along the normal and 0.33 Å sideways from a site of Mo, with 1 O at 2.08 Å, 4 S at 2.42, 2.45 (×2) and 2.47 Å and 5 Mo at 2.98 (×2), 3.27, 3.34 and 3.48 Å. One O lies 1.12 Å inwards and 0.10 Å sideways from a site of S, with 2 Mo at 1.94 and 2.05 Å and 1 Sn at 2.08 Å. The Sn and the O are 2.08 Å apart."}], "run_times": ["r²SCAN+rVV10 single point in our DFT code (48 atoms): 16 s on 4 vCPUs (AMD EPYC).", "r²SCAN+rVV10 rough relaxations of the search, up to eight in turn, in our DFT code, 16 runs (48 atoms): 33 to 1,153 s each on 4 vCPUs (AMD EPYC 9755).", "relaxations with a learned potential, and not DFT (48 atoms): 3 s on one shared H100.", "r²SCAN+rVV10 single point in our DFT code, 7 runs (108 atoms): 28 to 172 s each on 16 vCPUs (AMD EPYC, AMD EPYC 9755, Intel Xeon 6975P-C).", "r²SCAN+rVV10 relaxation in our DFT code, 8 runs (108 atoms): 89 to 256 s each on 16 vCPUs (AMD EPYC 9755, Intel Xeon 6975P-C).", "HSE06 single point in our DFT code (108 atoms): 13 s on one H200.", "HSE06 relaxation in our DFT code, 9 runs (108 atoms): 14 to 24 s each on one H100.", "HSE06 search for a lower electronic state in our DFT code, 5 runs (108 atoms): 38 to 61 s each on one H100.", "r²SCAN+rVV10 search for a lower electronic state in our DFT code, 7 runs (108 atoms): 395 to 1,851 s each on 16 vCPUs (AMD EPYC 9755).", "screened hybrid single point in our DFT code (108 atoms): 24 s on one H200.", "screened hybrid single point with a search for a lower electronic state in our DFT code, 5 runs (108 atoms): 43 to 109 s each on one H100.", "rev-vdW-DF2 single point in our DFT code (108 atoms): 30 s on 16 vCPUs (AMD EPYC).", "rev-vdW-DF2 relaxation with a search for a lower electronic state in our DFT code, 5 runs (108 atoms): 171 to 469 s each on 16 vCPUs (AMD EPYC 9755, Intel Xeon 6975P-C).", "r²SCAN+rVV10 spin–orbit single point in our DFT code (108 atoms): 11 s on one H200.", "r²SCAN+rVV10 spin–orbit single point with a search for a lower electronic state in our DFT code, 5 runs (108 atoms): 18 to 45 s each on one H100."]}